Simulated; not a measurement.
{"formula": "Lu2Mn2O7", "space_group": "Fd-3m", "property": "magnetocrystalline anisotropy and orbital moments", "method": {"name": "r²SCAN with spin–orbit coupling, by second variation with a local stand-in for r²SCAN's exchange–correlation kernel in the spins' response", "program": "dft", "known_error": "We haven't tested its orbital moments against measurements."}, "notes": ["The crystal and its order are cubic, so to second order in the coupling no direction is favoured. The fourth-order constant that is left isn't calculated.", "Orbital moments are means over a site's atoms, within atomic spheres, in second variation, and positive where parallel to the atom's spin.", "The finest k-mesh has 64 points, with 134 empty bands and a smearing of 0.05 eV.", "The remaining notes are on the crystal's structure and ground state.", "In our tests on oxides, the gap in r²SCAN with a U missed measured ones by 0.5 eV on average, and was about as often too wide as too narrow.", "r²SCAN+U can choose the wrong magnetic order, or give one to a crystal that really has none."], "values": {"anisotropy_constant_MJ_per_m3": null, "spin_magnetisation_T": 0.59, "orbital_moments_μB": {"spins along a": {"Mn": -0.017}}}, "measured": ["Measured: saturation moment per atom 0.4727 μB (powder, 5 K, magnetization versus field)."], "structure": {"origin_choice": 2, "cell": {"a": 9.811}, "sites": [["Lu", "16c", 0, 0, 0], ["Mn", "16d", 0.5, 0.5, 0.5], ["O", "8a", 0.125, 0.125, 0.125], ["O", "48f", 0.4195, 0.125, 0.125]], "relaxed_in": "r²SCAN+U (U = 1.7 eV on Mn)", "starting_structure": "a calculated one from the Materials Project"}, "ground_state": {"method": "r²SCAN+U", "program": "dft", "energy_above_hull_meV_per_atom": 0, "magnetic_order": "ferromagnetic"}, "notes_on_the_results": {"notes": ["Spin–orbit coupling is added to the collinear state by second variation. In r²SCAN the spin moments within atomic spheres are Mn 2.59 μB. This calculation leaves out the U, so its moments and gap differ from the ground state's. Without spin–orbit coupling, and on a rough k-mesh, the gap is about 1.8 eV."]}, "run_times": {"this_property": ["r²SCAN single point with force-theorem magnetic anisotropy (22 atoms, 4×4×4 k-mesh, spin-polarised): 70 s on 4 vCPUs (AMD EPYC)."]}}